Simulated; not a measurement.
{"material": "amorphous Sr₃₆Hf₃₅Al₂₉ oxide", "family": "amorphous high-κ oxides", "design": {"base": "Al", "second": "Sr", "second_percent": 36, "third": "Hf", "third_percent": 35, "fourth": null, "fourth_percent": 0, "nitrogen": 0}, "nominal_atomic_percent": {"Al": 11.62, "Hf": 14.03, "O": 59.92, "Sr": 14.43}, "method": "One cell of this glass, which learned potentials quenched from the melt and DFT then relaxed. One cell's values scatter about the glass's. Springs kept the hot anions from pairing. So fast a quench leaves more disorder than a real glass has, and the composition may really crystallise or unmix. VASP then calculated the cells in r²SCAN+rVV10 at one k-point, without spin. A cell counts as relaxed if no force is over 0.15 eV/Å. A learned potential proposes how the ions follow a strain or a field, and directions in which it slides are pinned. That can leave one cell's modulus a fifth too high. The moduli are Voigt's averages, an upper bound. Neighbours are counted within 1.32 times the cation's usual distance to its three nearest anions, and their means are over the cations. The mean bond length averages each kind of bond's median. The formation energy is from the elements' crystals and molecules, whose runs had their own cutoff and k-meshes, with no correction. The electrons' responses are plain r²SCAN's. The spectrum is of independent electrons on a finer mesh, with the empty bands raised by HSE06's shift. Tauc's line is fitted where α is 30,000 to 200,000 per cm, and no gap is given where it ends well below the cells' lowest transitions. The index is at 633 nm, from ε∞ in a finite field, with that spectrum's dispersion.", "check_against_measurements": {"summary": "Against measurements on dense films and bulk glasses of oxides and oxynitrides, this method's mean error, and its root-mean-square error in a change, were: density 1% low and 5% (45 cases); Young's modulus 18% low and 21% (29 cases); index 1% high and 3% (34 cases); dielectric constant κ 3% low and 37% (76 cases); Tauc gap 13% low and 23% (31 cases, and 1 with no value). Over amorphous materials of all sorts, they were 1% high and 2% for 50 bond lengths, and 1% high and 13% for 53 coordination numbers. No formation energy or thermal conductivity was compared.", "properties": {"density": {"bar": "met", "least_change_taken_as_resolved": "12%"}, "Young's modulus": {"bar": "missed, with an error in a change of 21% (23% among films), against a bar of 11% and 64% for predicting no change", "least_change_taken_as_resolved": "26%"}, "refractive index": {"bar": "missed, with an error in a change of 4.1% among films, against a bar of 3.5% and 19% for predicting no change", "least_change_taken_as_resolved": "7%"}, "dielectric constant κ": {"bar": "missed, with an error in a change of 37% (45% among films), against a bar of 15% and 90% for predicting no change", "least_change_taken_as_resolved": "57%"}, "Tauc gap": {"bar": "missed, with an error in a change of 23%, against a bar of 9% and 39% for predicting no change", "least_change_taken_as_resolved": "26%"}, "mean bond length": {"bar": "missed, with an error in a change of 2.7% among films, against a bar of 2% and 22% for predicting no change", "least_change_taken_as_resolved": "4%"}, "mean coordination number": {"bar": "missed, with an error in a change of 13% (15% among films), against a bar of 10% and 69% for predicting no change", "least_change_taken_as_resolved": "17%"}}}, "atoms_in_the_cell": {"Al": 12, "Hf": 14, "O": 60, "Sr": 14}, "density_g_per_cm3": 5.85, "youngs_modulus_gpa": 97.431, "mean_coordination": 5.8, "mean_bond_length_angstrom": 2.213, "formation_energy_ev_per_atom": -3.441, "static_dielectric_constant": 13.049, "refractive_index": 1.83, "tauc_gap_ev": 5.426, "bulk_modulus_gpa": 74.793, "shear_modulus_gpa": 37.973, "electronic_dielectric_constant": 3.268, "hse06_gap_between_levels_at_gamma_ev": 4.828, "failures": [], "structure_from_the_learned_potential": {"cubic_cell_side_angstrom": 11.276, "positions_angstrom": {"Al": [[4.065, 1.944, 9.11], [1.388, 2.079, 11.001], [10.221, 2.148, 4.043], [3.608, 4.587, 8.489], [1.183, 0.235, 5.626], [0.349, 9.112, 6.663], [5.616, 10.427, 8.407], [7.297, 2.396, 4.531], [4.25, 3.773, 3.572], [6.737, 5.777, 9.462], [5.529, 9.482, 5.443], [6.778, 5.636, 4.093]], "Hf": [[8.142, 10.876, 2.63], [4.333, 2.602, 0.563], [5.042, 0.159, 3.092], [7.147, 4.259, 1.455], [6.244, 8.208, 2.536], [7.034, 0.841, 10.995], [2.648, 9.207, 4.434], [9.47, 4.696, 4.898], [0.999, 4.875, 10.249], [4.364, 1.453, 6.136], [0.648, 7.775, 10.159], [9.796, 2.089, 0.656], [10.258, 8.34, 4.185], [3.926, 6.326, 4.936]], "O": [[6.938, 1.001, 3.55], [2.297, 3.209, 0.746], [10.817, 3.774, 3.632], [0.304, 1.583, 4.876], [0.811, 8.394, 8.23], [11.224, 3.034, 10.514], [4.12, 3.59, 10.079], [5.088, 1.237, 10.434], [5.412, 8.046, 0.789], [4.155, 8.323, 5.714], [10.826, 5.786, 9.39], [6.291, 10.876, 1.394], [4.172, 3.044, 7.626], [6.45, 2.432, 0.96], [9.456, 10.218, 3.992], [4.232, 2.069, 4.012], [9.88, 8.573, 6.302], [8.931, 2.493, 5.212], [6.271, 2.215, 5.921], [7.759, 4.698, 8.539], [8.563, 1.995, 10.348], [7.161, 6.182, 2.413], [7.398, 7.333, 9.156], [8.107, 8.805, 2.018], [8.794, 0.044, 0.695], [4.59, 0.569, 7.96], [0.671, 6.163, 0.533], [6.641, 5.314, 11.156], [3.816, 0.947, 1.646], [0.403, 1.137, 0.834], [1.889, 4.108, 8.602], [0.789, 8.291, 5.054], [4.37, 9.522, 9.213], [9.523, 1.388, 2.633], [2.381, 6.413, 9.871], [1.641, 9.34, 10.851], [2.757, 4.539, 4.076], [9.863, 6.382, 3.891], [2.489, 1.382, 9.853], [5.756, 7.142, 4.242], [3.422, 5.582, 6.745], [10.458, 4.694, 6.536], [11.149, 8.193, 2.465], [4.783, 4.134, 1.915], [2.382, 1.392, 6.318], [2.1, 9.924, 6.317], [7.775, 5.625, 5.557], [4.165, 9.598, 2.887], [6.379, 9.84, 6.91], [4.522, 10.957, 5.107], [10.153, 8.373, 10.805], [9.072, 3.939, 1.092], [5.268, 4.762, 4.602], [1.682, 10.873, 3.914], [7.442, 3.904, 3.572], [6.985, 10.826, 9.461], [2.804, 7.281, 3.641], [11.184, 10.887, 6.789], [5.023, 5.702, 8.859], [6.559, 9.766, 3.975]], "Sr": [[3.947, 9.982, 0.299], [4.275, 6.033, 0.148], [11.126, 10.062, 1.11], [7.691, 8.893, 10.759], [1.789, 1.803, 2.9], [3.503, 7.675, 8.059], [9.641, 3.433, 8.601], [9.221, 6.734, 7.742], [8.749, 10.709, 6.337], [2.104, 10.68, 8.599], [6.135, 4.386, 6.914], [0.995, 5.878, 2.906], [1.484, 3.73, 6.217], [9.57, 6.649, 1.211]]}}, "structure_relaxed_by_dft": {"cubic_cell_side_angstrom": 11.245, "positions_angstrom": {"Al": [[4.016, 2.019, 9.06], [1.374, 1.991, 11.037], [10.162, 2.132, 4.067], [3.463, 4.72, 8.515], [1.17, 0.205, 5.633], [0.376, 9.027, 6.628], [5.599, 10.449, 8.378], [7.256, 2.402, 4.538], [4.229, 3.784, 3.562], [6.735, 5.764, 9.447], [5.524, 9.481, 5.412], [6.746, 5.638, 4.084]], "Hf": [[8.125, 10.852, 2.64], [4.295, 2.633, 0.542], [5.018, 0.199, 3.072], [7.121, 4.245, 1.461], [6.231, 8.196, 2.522], [7.004, 0.867, 10.979], [2.657, 9.194, 4.396], [9.422, 4.695, 4.874], [1.064, 4.713, 10.266], [4.326, 1.489, 6.127], [0.678, 7.631, 10.098], [9.761, 2.061, 0.685], [10.224, 8.301, 4.157], [3.89, 6.321, 4.917]], "O": [[6.903, 1.001, 3.572], [2.212, 3.252, 0.724], [10.803, 3.736, 3.639], [0.243, 1.527, 4.91], [0.842, 8.256, 8.164], [11.178, 2.925, 10.515], [4.005, 3.659, 10.057], [5.125, 1.375, 10.346], [5.419, 8.053, 0.76], [4.155, 8.314, 5.673], [10.807, 5.688, 9.489], [6.278, 10.873, 1.391], [4.1, 3.104, 7.589], [6.397, 2.423, 1.013], [9.425, 10.184, 4.007], [4.206, 2.079, 3.99], [9.869, 8.507, 6.254], [8.881, 2.517, 5.228], [6.224, 2.243, 5.919], [7.764, 4.686, 8.522], [8.531, 2.006, 10.333], [7.128, 6.174, 2.395], [7.453, 7.305, 9.19], [8.111, 8.778, 2.001], [8.791, 0.053, 0.698], [4.565, 0.611, 7.941], [0.917, 6.187, 0.465], [6.59, 5.271, 11.126], [3.775, 0.978, 1.615], [0.407, 1.089, 0.93], [1.772, 3.958, 8.552], [0.804, 8.251, 5.008], [4.361, 9.542, 9.189], [9.439, 1.399, 2.66], [2.5, 6.144, 9.622], [1.693, 9.211, 10.766], [2.733, 4.539, 4.067], [9.83, 6.346, 3.81], [2.523, 1.336, 9.914], [5.724, 7.131, 4.213], [3.341, 5.622, 6.729], [10.422, 4.724, 6.51], [11.151, 8.155, 2.441], [4.734, 4.155, 1.904], [2.348, 1.382, 6.31], [2.112, 9.877, 6.293], [7.753, 5.65, 5.539], [4.177, 9.583, 2.869], [6.358, 9.842, 6.889], [4.516, 10.95, 5.088], [10.183, 8.3, 10.732], [9.053, 3.929, 1.112], [5.242, 4.762, 4.6], [1.685, 10.862, 3.909], [7.41, 3.908, 3.573], [6.963, 10.825, 9.438], [2.81, 7.277, 3.581], [11.166, 10.797, 6.823], [5.045, 5.722, 8.807], [6.556, 9.744, 3.949]], "Sr": [[3.935, 9.974, 0.284], [4.244, 6.059, 0.142], [11.149, 9.978, 1.047], [7.693, 8.907, 10.732], [1.758, 1.844, 2.962], [3.531, 7.709, 8.008], [9.65, 3.419, 8.582], [9.253, 6.691, 7.765], [8.742, 10.643, 6.362], [2.081, 10.651, 8.58], [6.093, 4.402, 6.934], [1.016, 5.864, 2.86], [1.452, 3.727, 6.191], [9.543, 6.612, 1.185]]}}, "run_times": ["melt and quench on the learned potential PET-MAD-S 1.6 (with VASP's single points, to correct its pressure), 6 runs (95 to 102 atoms): 3,137 to 8,641 s each on 4 vCPUs (AMD EPYC, Intel Xeon).", "r²SCAN+rVV10 relaxation in VASP, 6 runs (95 to 102 atoms): 373 to 618 s each on 16 vCPUs (AMD EPYC, Intel Xeon).", "r²SCAN response to a field in VASP, 4 runs (100 to 102 atoms): 796 to 1,944 s each on 16 vCPUs (AMD EPYC, Intel Xeon).", "r²SCAN+rVV10 force constants in VASP, 4 runs (100 to 102 atoms): 568 to 954 s each on 16 vCPUs (AMD EPYC, Intel Xeon).", "r²SCAN+rVV10 elastic constants in VASP, 6 runs (95 to 102 atoms): 1,053 to 2,420 s each on 16 vCPUs (AMD EPYC, Intel Xeon).", "HSE06 levels in VASP, 4 runs (100 to 102 atoms): 252 to 320 s each on 16 vCPUs (AMD EPYC).", "r²SCAN optical spectrum in VASP, 4 runs (100 to 102 atoms): 383 to 1,350 s each on 16 vCPUs (AMD EPYC, Intel Xeon)."]}